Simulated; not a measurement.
{"formula": "CrP", "space_group": "Pnma", "property": "Raman spectrum", "method": {"name": "harmonic modes at Γ, from force constants by displacements in r²SCAN", "program": "The DFT code, with our own scripts for the modes and their symmetries", "known_error": "In our tests on 8 metals, half of 23 measured Raman lines were met within 2.1%, but three were 13 to 15% off."}, "notes": ["Only a few kinds of bond are examined in naming a mode's motion, so it may also stretch others.", "The lines' areas aren't calculated.", "Scattering by magnons is left out.", "The k-points can move a metal's low modes far: in our tests a denser mesh raised one by half in one metal, and made a large imaginary one real in another.", "The remaining notes are on the crystal's structure and ground state.", "A non-collinear magnetic order, of which none was calculated, may be lower.", "r²SCAN can give a metal moments that are too large, or that the real one lacks, and can choose the wrong order."], "caution": "Some of these results are doubtful; see the notes after them.", "values": {"lines_allowed_by_symmetry": 12, "strongest_line_cm-1": null, "strongest_line_percent_of_area": null, "strongest_line_efficiency_1e-9_per_cm_per_sr": null, "total_efficiency_1e-9_per_cm_per_sr": null, "lines": [{"frequency_cm-1": 151, "symmetry": "B1g", "kinetic_energy_and_motion": "Cr 71%, P 29%"}, {"frequency_cm-1": 163, "symmetry": "Ag", "kinetic_energy_and_motion": "Cr 57%, P 43%"}, {"frequency_cm-1": 214, "symmetry": "Ag", "kinetic_energy_and_motion": "Cr 95%"}, {"frequency_cm-1": 231, "symmetry": "B3g", "kinetic_energy_and_motion": "Cr 91%"}, {"frequency_cm-1": 237, "symmetry": "B2g", "kinetic_energy_and_motion": "Cr 66%, P 34%"}, {"frequency_cm-1": 269, "symmetry": "B2g", "kinetic_energy_and_motion": "Cr 90%"}, {"frequency_cm-1": 290, "symmetry": "B2g", "kinetic_energy_and_motion": "P 83%, Cr 17%"}, {"frequency_cm-1": 305, "symmetry": "B3g", "kinetic_energy_and_motion": "P 91%"}, {"frequency_cm-1": 306, "symmetry": "Ag", "kinetic_energy_and_motion": "P 53%, Cr 47%; stretches Cr–P"}, {"frequency_cm-1": 338, "symmetry": "Ag", "kinetic_energy_and_motion": "P 98%; stretches Cr–P"}, {"frequency_cm-1": 362, "symmetry": "B1g", "kinetic_energy_and_motion": "P 71%, Cr 29%; stretches Cr–P"}, {"frequency_cm-1": 386, "symmetry": "B2g", "kinetic_energy_and_motion": "P 73%, Cr 27%; stretches Cr–P"}], "optical_modes_by_where_symmetry_allows_them": {"Raman": "4Ag + 2B1g + 4B2g + 2B3g", "infrared": "3B1u + B2u + 3B3u", "neither Raman nor infrared": "2Au"}}, "structure": {"cell": {"a": 5.367, "b": 3.481, "c": 5.962}, "sites": [["Cr", "4c", 0.0124, 0.25, 0.2078], ["P", "4c", 0.1995, 0.25, 0.5785]], "relaxed_in": "r²SCAN", "starting_structure": "a calculated one from the Materials Project"}, "ground_state": {"method": "r²SCAN", "program": "dft", "energy_above_hull_meV_per_atom": 0, "magnetic_order": "antiferromagnetic"}, "notes_on_the_results": {"notes": ["In r²SCAN the crystal has no gap, so any laser would be in resonance.", "A separate calculation of its harmonic spectrum, by frozen waves, found no imaginary mode at its own wavevectors.", "The remaining notes are on the crystal's structure and ground state.", "Learned potentials relaxed some other structures of this formula and put them higher, and DFT didn't calculate them, so one may still be lower."]}, "run_times": {"this_property": ["r²SCAN finite-difference Γ-point phonons with their ground state (8 atoms, 784 k-points, spin-polarised): 8.6 min on 16 vCPUs (AMD EPYC)."]}}